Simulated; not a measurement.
{"property": "how strain changes a hop's barrier", "host": "wurtzite AlN", "formula": "AlN", "defect": "an interstitial K", "symbol": "K_i", "method": "Plane-wave PAW DFT, in a supercell of 160 sites with one k-point away from Γ, Gaussian smearing of 0.01 eV and no symmetry, at 0 K and without vibrations, dispersion or spin–orbit coupling. The starts are the lowest form and the highest saddle of the lowest path for long-range travel that a search with elastic bands had found in r²SCAN, without strain and with an older build. r²SCAN relaxed the atoms to 0.005 eV/Å without strain, and to 0.01 at each strain of the series. The saddle, to twice those forces, came from a minimum-mode search that tested its curvature and order once but not its ends, and was mostly followed by relaxations across that mode and our own Newton steps along it. HSE06 and PBEsol each moved the atoms again, without strain. Each method has its own lattice and elastic constants, and its cutoff's middle is 570 eV in r²SCAN, 510 eV in HSE06 and 510 eV in PBEsol. Each relaxed cell was searched for lower electronic states. A strained one starts from the unstrained structure and magnetic order, so another form may come lower under strain. Dipoles come from the stress less the perfect supercell's, averaged over the defect's own symmetry. Charged formation energies have Kumagai and Oba's correction, with r²SCAN's static permittivity and its slope in the strain. Their dipoles take the band edge's own slope, in place of the program's estimated offset. A barrier is a plain difference of energies.", "known_error": "This kind missed its check against measurements. The main methods missed five measured migration volumes, all small, by 93% of their mean size on average. Only one was in a host with a gap, germanium, where r²SCAN has the right sign but over twice the size. No saddle's anisotropy was checked. A migration volume can depend on the supercell's size, mostly in oxides and Ge. In r²SCAN a larger supercell changed 13 of 77 migration volumes by over 10% and 0.5 Å³, with a median of 19% among those. Ten of them were among the 32 in oxides, and two among the five in Ge.", "definitions": "Strain and stress are positive in tension. The conventional cell's a lies along x and its b in the plane of x and y, and tensors are listed as xx, yy, zz, yz, xz and xy. The elastic dipole is minus the formation energy's slope in the strain, with the atoms' chemical potentials fixed. The relaxation volume is that energy's slope in the pressure, where 1 Å³ is 6.24 meV/GPa. It's the crystal's change of volume at a fixed number of sites. An atom's listed neighbours are only its nearest, and may leave out bonds that are over about a tenth longer. A charged defect's values depend on where its electrons go, and have the Fermi level tied to the valence band's top unless they name the conduction band. Where a strain splits either edge, dipoles and slopes take its mean. The barrier is the saddle's energy over the lowest form's, which needn't lie beside it, and leaves out the defect's formation. The migration dipole is the saddle's less the mean over the lowest form's orientations, and a positive migration volume means that pressure raises the barrier. Under biaxial strain the crystal is a film on the named plane with a free face, and under uniaxial stress a bar along the named direction with free sides, both by linear elasticity. Slopes are for the printed orientation under each equivalent plane or direction. The series takes at each sign the one that lowers the energy most, as if the defect could turn, and does so for the form and the saddle separately, so it gives the easiest copy of this hop, which needn't be enough for long-range travel. The barrier's slopes hold only while a strain splits the lowest form's orientations by less than kT.", "notes": ["The search for this path had a lower r²SCAN barrier in a larger supercell, so the barrier here, and any rate from it, probably depends on the cell's size.", "In the search its energy depended noticeably on the supercell's size.", "Another form lay within 0.15 eV of the lowest, and could fall below it under strain.", "This charge needn't be the stable one at a given Fermi level.", "Without strain, one such path runs only within one plane, or any equivalent one, and the search found none as low that spreads further."], "host_crystal": {"space_group": "P6_3mc", "a_b_c_Å": {"r²SCAN": [3.107, 3.107, 4.979], "HSE06": [3.105, 3.105, 4.968], "PBEsol": [3.113, 3.113, 4.982]}, "volume_per_atom_Å3": {"r²SCAN": 10.41, "HSE06": 10.37, "PBEsol": 10.45}, "bulk_modulus_GPa": {"r²SCAN": 210, "HSE06": 212, "PBEsol": 200}, "elastic_constants_in_r²SCAN_GPa": {"C11": 407, "C12": 137, "C13": 105, "C33": 383, "C44": 123, "C66": 135}, "band_gap_eV": {"r²SCAN": 4.91, "HSE06": 5.62, "PBEsol": 4.11}, "gap_under_pressure_meV_per_GPa": {"r²SCAN": 42.1, "HSE06": 43.7, "PBEsol": 41.2}}, "lowest_form": {"charge": 1, "net_spin_μB": 0, "structure_in_r²SCAN": {"point_group_within_0.1_Å": "3m", "in_words": "One K lies between the sites, with 1 N at 2.10 Å, 1 Al at 2.14 Å, 3 N at 2.50 Å and 3 Al at 2.69 to 2.70 Å. One Al lies between the sites, with 4 N at 1.83 to 1.88 Å, 1 K at 2.14 Å and 3 Al at 2.46 Å. One N lies between the sites, with 4 Al at 1.88 to 1.93 Å and 1 K at 2.10 Å. A site of Al, which in the perfect crystal has 4 neighbours at a mean 1.89 Å, is empty, with 3 N at 2.00 to 2.01 Å from its middle. A site of N, which in the perfect crystal has 4 neighbours at a mean 1.89 Å, is empty, with 3 Al at 2.08 Å from its middle. The host's other largest moves are Al by 0.33 Å, Al by 0.33 Å, Al by 0.33 Å and Al by 0.30 Å.", "nearest_atoms_Å": ["Al 0.00 0.00 -2.16", "K 0.00 -0.01 -0.02", "N 0.00 0.00 2.08", "N 0.00 0.00 -4.00", "Al 0.00 -1.88 1.91", "N 1.59 0.92 -1.72", "N -1.58 0.92 -1.72", "N 0.00 -1.83 -1.73", "Al -1.63 0.94 1.91", "Al 1.62 0.94 1.91", "Al 0.00 0.00 4.01", "Al 1.72 1.00 -3.61", "Al -1.72 1.00 -3.61", "Al 0.00 -1.99 -3.62"]}, "Bader_charges_and_volumes_in_r²SCAN": "K +0.60 e and 13.2 Å³; Al +2.50 e and 3.2 Å³; N -2.39 e and 14.4 Å³; the perfect host's Al +2.50 e and 3.7 Å³; the perfect host's N -2.50 e and 17.1 Å³", "elastic_dipole_eV": {"r²SCAN": [13.8, 13.8, 45.2, 0.0, 0.0, 0.0], "HSE06": [13.6, 13.6, 44.7, 0.0, 0.0, 0.0], "PBEsol": [12.9, 12.9, 42.3, 0.0, 0.0, 0.0]}, "relaxation_volume_Å3": {"r²SCAN": 19.6, "HSE06": 19.1, "PBEsol": 19.2}, "relaxation_volume_with_the_Fermi_level_at_the_conduction_band_Å3": {"r²SCAN": 26.3, "HSE06": 26.1, "PBEsol": 25.8}}, "saddle": {"charge": 1, "net_spin_μB": 0, "structure_in_r²SCAN": {"point_group_within_0.1_Å": "m", "in_words": "One K lies between the sites, with 3 N at 2.29 to 2.32 Å, 4 Al at 2.45 to 2.52 Å, 3 N at 2.48 to 2.61 Å, 2 Al at 2.75 to 2.77 Å and 1 Al at 3.25 Å. One Al lies between the sites, with 4 N at 1.80 to 2.04 Å, 1 K at 2.50 Å and 2 Al at 2.50 to 2.57 Å. One Al lies between the sites, with 4 N at 1.81 to 2.02 Å, 1 K at 2.49 Å and 2 Al at 2.50 to 2.56 Å. A site of Al, which in the perfect crystal has 4 neighbours at a mean 1.89 Å, is empty, with 3 N at 1.96 to 2.08 Å and 1 N at 2.46 Å from its middle. A site of Al, which in the perfect crystal has 4 neighbours at a mean 1.89 Å, is empty, with 3 N at 1.96 to 2.08 Å and 1 N at 2.50 Å from its middle. The host's other largest moves are N by 0.60 Å, N by 0.56 Å, N by 0.38 Å and Al by 0.37 Å.", "nearest_atoms_Å": ["Al 0.90 1.35 -0.75", "Al -0.71 -1.45 -0.77", "K -0.32 0.17 1.08", "N 2.45 2.24 -0.47", "N -0.70 -3.24 -0.49", "N -0.74 2.21 -0.50", "N -2.28 -0.46 -0.50", "N 0.94 -0.54 -0.73", "N -0.74 -1.42 -2.79", "N 0.86 1.37 -2.79", "N 0.85 1.31 2.69", "N -0.70 -1.39 2.72", "Al 0.93 -0.53 3.06", "N -2.27 1.31 2.11", "Al 2.54 2.30 -2.38", "Al -0.71 -3.35 -2.40", "Al -2.35 1.36 0.17", "Al -2.39 -0.42 -2.40", "Al -0.83 2.29 -2.40", "Al -2.30 -0.49 2.87"]}, "Bader_charges_and_volumes_in_r²SCAN": "K +0.56 e and 12.2 Å³; Al +2.49 e and 3.7 Å³; Al +2.49 e and 3.7 Å³", "elastic_dipole_eV": {"r²SCAN": [26.6, 25.8, 40.0, 0.2, -0.4, -0.7], "HSE06": [26.6, 25.7, 39.3, 0.2, -0.4, -0.7], "PBEsol": [25.4, 24.6, 36.9, 0.2, -0.3, -0.6]}, "relaxation_volume_Å3": {"r²SCAN": 24.0, "HSE06": 23.5, "PBEsol": 23.6}, "relaxation_volume_with_the_Fermi_level_at_the_conduction_band_Å3": {"r²SCAN": 30.7, "HSE06": 30.5, "PBEsol": 30.2}}, "hop": {"largest_moves_between_its_ends": "K by (0.9, 2.3, 0.0) Å, Al by (0.0, -0.1, 1.2) Å and Al by (0.0, 0.0, -1.2) Å", "barrier_eV": {"r²SCAN": 1.12, "HSE06": 1.09, "PBEsol": 1.06}, "migration_dipole_eV": {"r²SCAN": [12.7, 11.9, -5.3, 0.2, -0.4, -0.7], "HSE06": [12.9, 12.1, -5.4, 0.2, -0.4, -0.7], "PBEsol": [12.5, 11.7, -5.4, 0.2, -0.3, -0.6]}, "migration_volume_Å3": {"r²SCAN": 4.3, "HSE06": 4.4, "PBEsol": 4.4}, "slopes_of_the_barrier": {"meV_per_%_of_biaxial_strain": {"(0 0 1)": {"r²SCAN": -275, "HSE06": -281, "PBEsol": -274}}, "meV_per_%_of_strain_under_uniaxial_stress": {"[1 0 0], [0 1 0]": {"r²SCAN": -103, "HSE06": -105, "PBEsol": -101}, "[1 1 0]": {"r²SCAN": -87, "HSE06": -89, "PBEsol": -86}}}, "classical_rates_with_an_assumed_prefactor_of_1e13_per_s": {"at_400_°C": {"log10_of_hops_per_s": {"r²SCAN": 4.6, "HSE06": 4.8, "PBEsol": 5.1}, "factor_at_1_GPa_of_pressure": {"r²SCAN": 0.63, "HSE06": 0.62, "PBEsol": 0.62}, "range_of_the_methods_in_decades": 0.4}, "at_1000_°C": {"log10_of_hops_per_s": {"r²SCAN": 8.6, "HSE06": 8.7, "PBEsol": 8.8}, "factor_at_1_GPa_of_pressure": {"r²SCAN": 0.78, "HSE06": 0.78, "PBEsol": 0.78}, "range_of_the_methods_in_decades": 0.2}}}, "agreement_of_the_methods": "Each of the defect's volumes and slopes has 3 methods. Of the 8 that aren't close to zero, they agree on every sign, and their range is a median 2% of the largest size.", "series_in_r²SCAN": {"hydrostatic_pressure": {"volume_change_%": [-1.5, 0.0, 1.5], "pressure_GPa": [3.24, 0.0, -3.05], "lowest_form": {"mean_distance_from_K_to_its_1_nearest_N_Å": [2.094, 2.104, 2.114]}, "saddle": {"mean_distance_from_K_to_its_4_nearest_N_Å": [2.334, 2.346, 2.357]}, "barrier_eV": [1.204, 1.117, 1.033]}, "biaxial_strain_on_(0 0 1)": {"strain_%": [-2.0, -1.0, 0.0, 1.0, 2.0], "stress_GPa": [-10.58, -5.08, 0.0, 4.68, 8.97], "volume_change_per_unit_strain": 1.45, "lowest_form": {"mean_distance_from_K_to_its_1_nearest_N_Å": [2.106, 2.105, 2.104, 2.103, 2.103]}, "saddle": {"mean_distance_from_K_to_its_4_nearest_N_Å": [2.325, 2.334, 2.346, 2.358, 2.37]}, "barrier_eV": [1.659, 1.39, 1.117, 0.841, 0.563]}, "uniaxial_stress_along_[1 0 0]_unless_another_is_named": {"strain_%": [-1.0, 0.0, 1.0], "stress_GPa": [-3.56, 0.0, 3.39], "volume_change_per_unit_strain": 0.52, "lowest_form": {"mean_distance_from_K_to_its_1_nearest_N_Å": [2.104, 2.104, 2.104]}, "saddle": {"direction": ["[1 1 0]", null, "[1 0 0]"], "mean_distance_from_K_to_its_4_nearest_N_Å": [2.345, 2.346, 2.352]}, "barrier_eV": [1.208, 1.117, 1.015]}}, "run_times": ["r²SCAN relaxation and search for lower states of the perfect supercell, in the DFT code (160 atoms): 79 s on 8 vCPUs (AMD EPYC).", "r²SCAN relaxation and search for lower states, in the DFT code (161 atoms): 90 s on 8 vCPUs (AMD EPYC).", "r²SCAN relaxations and searches for lower states under strain of the perfect supercell, in the DFT code, 4 runs (160 atoms): 119 to 241 s each on 8 vCPUs (AMD EPYC).", "r²SCAN relaxations and searches for lower states under strain, in the DFT code (161 atoms): 535 s on 8 vCPUs (AMD EPYC).", "r²SCAN saddle search and search for lower states, in the DFT code (161 atoms): 447 s on 8 vCPUs (AMD EPYC).", "r²SCAN saddle searches and searches for lower states under strain, in the DFT code (161 atoms): 1,861 s on 8 vCPUs (Intel Xeon).", "HSE06 relaxation and search for lower states of the perfect supercell, in the DFT code (160 atoms): 27 s on one H200.", "HSE06 relaxation and search for lower states, in the DFT code (161 atoms): 26 s on one H200.", "HSE06 saddle search and search for lower states, in the DFT code (161 atoms): 20 s on one H200.", "PBEsol relaxation and search for lower states of the perfect supercell, in the DFT code (160 atoms): 36 s on 8 vCPUs (AMD EPYC).", "PBEsol relaxation and search for lower states, in the DFT code (161 atoms): 161 s on 8 vCPUs (Intel Xeon).", "PBEsol saddle search and search for lower states, in the DFT code (161 atoms): 162 s on 8 vCPUs (Intel Xeon)."]}